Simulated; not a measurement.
{"formula": "VNiRhGa", "space_group": "I-4m2", "property": "orbital make-up of the electronic states", "method": {"name": "r²SCAN, with Löwdin's projections of the states", "program": "our DFT code", "known_error": "In our tests on 61 crystals, our DFT code and VASP agreed within 0.05 eV on a centre and 1 point on a share nine times in ten, but another choice of orbitals often changes a share by 10 to 60% of itself, and typically moves a centre by 0.1 eV, or by 0.3 for an early metal's d and 0.7 for a metal's p."}, "notes": ["Our DFT code projects the states on free atoms' orbitals, made orthogonal by Löwdin's method, and our own script averages over energy, so counts and shares are approximate.", "A shell's centre is the mean energy of the middle 80% of its filled states, over all its element's atoms, and its marks are the means around their 10% and 90% points. Its count includes its share of the bonds, so a formally empty shell has one too.", "Energies are from the Fermi level, and states are counted down to −12 eV, or −17 for V 3d, Ga 4s and Ga 4p. A shell may have gaps between its marks, so its centre is a mean and needn't be a level. Weight in a distant band can pull a mark far out, and the centre too.", "Densities of states are of both spins, and are converged to about 5%, except beside narrow peaks and in dips. Those at the Fermi level are averaged over about 0.1 eV, so beside a steep edge they take in its tail.", "The rest of the states lies in shells that aren't named, such as most elements' outer s, or in no orbital, as between the atoms. Most metals' empty p shells aren't projected on, so their neighbours' counts and shares take in part of that weight.", "The remaining notes are on the crystal's structure and ground state.", "r²SCAN can give a metal moments that are too large, or that the real one lacks, and can choose the wrong order."], "values": {"filled_shells": {"V 3d": {"electrons_per_atom": 3.8, "centre_eV": -2.37, "lower_mark_eV": -5.0, "upper_mark_eV": -0.5}, "Ni 3d": {"electrons_per_atom": 8.8, "centre_eV": -2.37, "lower_mark_eV": -4.1, "upper_mark_eV": -1.2}, "Rh 4d": {"electrons_per_atom": 8.3, "centre_eV": -3.49, "lower_mark_eV": -5.3, "upper_mark_eV": -1.5}, "Ga 4s": {"electrons_per_atom": 1.2, "centre_eV": -7.88, "lower_mark_eV": -9.5, "upper_mark_eV": -3.0}, "Ga 4p": {"electrons_per_atom": 2.6, "centre_eV": -4.02, "lower_mark_eV": -6.4, "upper_mark_eV": -1.1}}, "states_at_the_fermi_level_per_eV_per_atom": 0.36, "mean_states_per_eV_per_atom_in_ranges_from_the_fermi_level": {"−1.5 to 0 eV": 0.62, "−0.3 to 0 eV": 0.35, "0 to 0.3 eV": 0.54, "0 to 1.5 eV": 1.03}, "shares_at_the_fermi_level_percent": {"V 3d": 48, "Ni 3d": 21, "Rh 4d": 18, "Ga 4p": 8, "Ga 4s": 1, "the rest": 5}, "states_at_the_fermi_level_per_eV_per_atom_of_its_element": {"V 3d": 0.7, "Ni 3d": 0.3, "Rh 4d": 0.26, "Ga 4s": 0.008, "Ga 4p": 0.11}}, "structure": {"cell": {"a": 3.81, "c": 7.029}, "sites": [["V", "2a", 0, 0, 0], ["Ni", "2c", 0, 0.5, 0.25], ["Rh", "2d", 0, 0.5, 0.75], ["Ga", "2b", 0, 0, 0.5]], "relaxed_in": "r²SCAN", "starting_structure": "a calculated one from the Alexandria database"}, "ground_state": {"method": "r²SCAN", "program": "our DFT code", "energy_above_hull_meV_per_atom": 4, "magnetic_order": "ferromagnetic"}, "notes_on_the_results": {"notes": ["Within 1.5 eV of the Fermi level the density of states, per eV and atom and averaged over about 0.1 eV, is highest (1.75) at +0.50 eV. It stays above half of that from +0.28 to +1.08 eV. Within 1.5 eV of the Fermi level it is lowest (0.33) at −0.15 eV."]}, "run_times": {"this_property": ["Our DFT code, r²SCAN single point with density of states (4 atoms, 11×11×11 k-mesh, 20×20×20 k-mesh for the density of states, spin-polarised): 33 s on 16 vCPUs (AMD EPYC)."]}}